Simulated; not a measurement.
{"formula": "V2CoPd", "space_group": "P4/mmm", "property": "altermagnetism and spin splitting", "method": {"name": "r²SCAN", "program": "dft", "known_error": "Its classing of a given order agreed with a second analysis for all 137 antiferromagnets in our tests, so it is as sure as the calculated order and structure."}, "notes": ["The remaining notes are on the crystal's structure and ground state.", "r²SCAN puts the magnetic metals Cr, Fe and Co too low in energy beside many of their compounds, so one that has been made can seem unstable, most of all where that element is among its competing phases.", "r²SCAN can give a metal moments that are too large, or that the real one lacks, and can choose the wrong order."], "caution": "The crystal's structure or ground state is in some doubt; see the notes after the results.", "structure": {"cell": {"a": 2.661, "c": 7.311}, "sites": [["V", "2g", 0, 0, 0.2288], ["Co", "1c", 0.5, 0.5, 0], ["Pd", "1d", 0.5, 0.5, 0.5]], "relaxed_in": "r²SCAN", "starting_structure": "a calculated one from the Alexandria database"}, "values": {"is_altermagnet": false, "largest_spin_moment_within_a_sphere_μB": 1.31}, "ground_state": {"method": "r²SCAN", "program": "dft", "energy_above_hull_meV_per_atom": 67, "magnetic_order": "antiferromagnetic"}, "notes_on_the_results": {"notes": ["In the calculated order, spins are opposed in half of the Co–V pairs at 2.52 Å and in all of the Co–Co pairs at 2.66 Å. The real crystal's pattern can be another.", "It isn't an altermagnet, since a translation takes one spin's atoms to the other's, which makes the two spins' bands the same at every k-point. None of the orders that were searched is one.", "The remaining notes are on the crystal's structure and ground state.", "In its magnetic order, a distortion strains the crystal by up to 0.6%, which is averaged out in the structure that is given."]}}